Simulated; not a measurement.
{"material": "amorphous Ti₀.₈Hf₀.₂O₂ on monolayer WSe₂", "family": "amorphous insulators on monolayer channels", "design": {"channel": "WSe2", "host": "Ti", "guest": "Hf", "share": 0.2, "nitrogen": 0}, "what": "one cell of amorphous Ti₀.₈Hf₀.₂O₂", "formula": "Hf7Ti28O70", "method": "Quenched from the melt with the learned potential PET-MAD, which also gave the vibrations, and relaxed with its cell in r²SCAN (our DFT code). The gap with vibrations is from one snapshot, so its difference from the gap at rest is noisy. A gap is at Γ. It passes over one filled level for every 20 anions, and up to as many empty ones that are spread over fewer than ten atoms. The number of empty levels that are passed over is 2 in r²SCAN, 1 in HSE06, and in dielectric-dependent PBE0 1 at rest and 1 in the snapshot. So those four gaps may not all end on the same level. With 1 empty level passed over in each, and the same filled ones, the gaps would be 3.41, 4.61, 5.19 and 4.95 eV. Our DFT code is version 0.2.0, and VASP is version 6.6.1, in our patched build r10. PET-MAD gives forces in two ways, as the gradient of its energy and by a quicker direct prediction, which needn't agree with it. This cell was quenched with the gradient, and the glasses in the method's own check against measurements with the direct forces. The optical permittivity is from r²SCAN in VASP.", "check_against_measurements": {"summary": "This method failed its check, against 20 barriers for holes by photoemission on MoS₂ and WS₂ of one or more layers. A change of insulator was 1.31 eV off (root mean square), where 0.5 was allowed and predicting no change gives 1.28. The values were 1.0 eV off, and the worst, one each of TiO₂ and ZnO, 2.5 eV. Three changes of channel on silica were 0.95 eV off, against 0.57. Six conduction edges by internal photoemission were from 0.4 eV too low to 1.4 eV too high. These figures are from before hydrogen was tethered to the anions in the melt. The channel's gap, which the barrier for electrons subtracts, is unchecked, as are the density, the permittivity and the bonds.", "properties": {}}, "caveats": ["By our own rule, a cell is partly crystallised if its cations' strongest Bragg peak is over half a perfect crystal's. Glassy ones have 0.15 to 0.4 of it, and some lie between.", "The hybrid's gaps of these glasses can miss those of real films by about 2 eV either way. Silica's is 9.9 eV against a measured 8.9 (Afanas'ev and Stesmans, 2000)."], "quench_ps": 14.1, "partly_crystallised": false, "density_g_cm3": 4.193, "optical_permittivity_zz": 4.342, "gap_ev": {"r2scan": 3.455, "hse06": 4.609, "dielectric_dependent_pbe0": 5.19, "dielectric_dependent_pbe0_with_vibrations": 4.953}, "cations": {"Hf": {"anions_around": 6.286, "median_bond_angstrom": 2.118}, "Ti": {"anions_around": 5.214, "median_bond_angstrom": 1.92}}, "largest_force_left_ev_angstrom": 0.208, "structure_from_learned_potential": {"lattice_angstrom": [[11.363, 0.0, 0.0], [0.0, 11.363, 0.0], [0.0, 0.0, 11.363]], "sites_fractional": [["O", 0.3912, 0.267, 0.026], ["Ti", 0.5298, 0.3811, 0.3929], ["Ti", 0.8741, 0.8886, 0.1701], ["O", 0.4053, 0.4963, 0.0349], ["Hf", 0.1606, 0.6673, 0.2927], ["O", 0.1279, 0.4672, 0.9581], ["O", 0.3523, 0.0733, 0.1225], ["Hf", 0.3011, 0.8672, 0.4776], ["O", 0.3068, 0.8648, 0.8166], ["O", 0.2677, 0.7343, 0.6067], ["Ti", 0.04, 0.1099, 0.0677], ["O", 0.552, 0.8852, 0.2066], ["O", 0.6786, 0.5845, 0.0757], ["Ti", 0.6116, 0.2426, 0.68], ["O", 0.2557, 0.3252, 0.8075], ["O", 0.3433, 0.6864, 0.2399], ["O", 0.2272, 0.0615, 0.4358], ["O", 0.4121, 0.1411, 0.3284], ["O", 0.2518, 0.2055, 0.601], ["Ti", 0.2953, 0.1335, 0.9821], ["O", 0.241, 0.5537, 0.4235], ["O", 0.1639, 0.2412, 0.0172], ["Ti", 0.0179, 0.1977, 0.3248], ["O", 0.5012, 0.3569, 0.2322], ["O", 0.5267, 0.5341, 0.3938], ["O", 0.6121, 0.5273, 0.8603], ["O", 0.716, 0.2769, 0.8011], ["Ti", 0.2783, 0.0575, 0.2707], ["O", 0.4356, 0.6525, 0.8486], ["O", 0.498, 0.7288, 0.0444], ["O", 0.2051, 0.5006, 0.207], ["Ti", 0.0475, 0.5769, 0.8651], ["Ti", 0.4066, 0.8039, 0.1727], ["Ti", 0.569, 0.6708, 0.4701], ["O", 0.0361, 0.858, 0.7553], ["O", 0.2235, 0.956, 0.6361], ["O", 0.7277, 0.1664, 0.5896], ["O", 0.1195, 0.098, 0.2281], ["Ti", 0.2294, 0.4012, 0.3372], ["O", 0.7503, 0.8379, 0.0453], ["Ti", 0.5093, 0.5427, 0.7408], ["O", 0.3729, 0.3353, 0.445], ["O", 0.1185, 0.6253, 0.7175], ["O", 0.5776, 0.0821, 0.7498], ["O", 0.0046, 0.6158, 0.3528], ["O", 0.9141, 0.6249, 0.937], ["Ti", 0.1195, 0.0911, 0.5919], ["Hf", 0.4074, 0.9987, 0.714], ["O", 0.7102, 0.7029, 0.4064], ["O", 0.7704, 0.0152, 0.1885], ["Ti", 0.2224, 0.5723, 0.5864], ["Ti", 0.3448, 0.3317, 0.6788], ["O", 0.9379, 0.1935, 0.168], ["O", 0.9157, 0.8878, 0.3213], ["Ti", 0.1493, 0.8462, 0.0203], ["Ti", 0.7981, 0.6796, 0.0482], ["O", 0.1394, 0.4249, 0.5746], ["Ti", 0.6516, 0.9677, 0.8287], ["O", 0.9855, 0.9521, 0.0696], ["O", 0.9566, 0.1936, 0.9356], ["Ti", 0.4353, 0.8068, 0.9052], ["Ti", 0.7644, 0.2736, 0.4822], ["O", 0.1615, 0.7954, 0.4069], ["O", 0.3484, 0.5034, 0.6543], ["O", 0.3139, 0.8431, 0.0387], ["Ti", 0.5336, 0.5771, 0.9931], ["Ti", 0.1785, 0.7901, 0.741], ["O", 0.4519, 0.7751, 0.4575], ["O", 0.7269, 0.0669, 0.9434], ["Hf", 0.2658, 0.4031, 0.0694], ["O", 0.984, 0.0078, 0.5836], ["O", 0.6189, 0.3477, 0.5393], ["Ti", 0.3666, 0.1542, 0.4897], ["Hf", 0.0854, 0.3037, 0.8598], ["O", 0.7765, 0.9122, 0.7479], ["Hf", 0.7547, 0.1954, 0.2105], ["Ti", 0.4511, 0.2217, 0.1741], ["Ti", 0.9117, 0.8873, 0.6603], ["O", 0.5421, 0.936, 0.9655], ["O", 0.8775, 0.373, 0.5406], ["O", 0.1162, 0.7699, 0.1488], ["O", 0.3235, 0.9096, 0.2885], ["Ti", 0.0161, 0.3349, 0.606], ["O", 0.8581, 0.1857, 0.3672], ["O", 0.0569, 0.2058, 0.7114], ["Ti", 0.787, 0.2131, 0.9269], ["O", 0.1366, 0.7284, 0.9077], ["O", 0.9005, 0.7696, 0.5594], ["O", 0.5203, 0.8682, 0.7669], ["O", 0.4239, 0.0032, 0.5356], ["Hf", 0.8821, 0.7296, 0.3897], ["O", 0.0469, 0.2052, 0.4916], ["O", 0.6768, 0.2966, 0.3377], ["O", 0.2848, 0.2986, 0.2222], ["O", 0.0804, 0.342, 0.325], ["O", 0.7527, 0.287, 0.0602], ["O", 0.3485, 0.1012, 0.8409], ["O", 0.4528, 0.1989, 0.628], ["Ti", 0.6287, 0.9663, 0.1026], ["O", 0.5796, 0.6201, 0.6242], ["O", 0.4961, 0.3715, 0.7392], ["O", 0.1664, 0.0218, 0.989], ["O", 0.8663, 0.7169, 0.1868], ["O", 0.5889, 0.1315, 0.1524], ["O", 0.9999, 0.4282, 0.7719]]}, "structure_after_r2scan": {"lattice_angstrom": [[11.31, 0.113, 0.334], [0.113, 11.34, -0.351], [0.334, -0.351, 11.477]], "sites_fractional": [["O", 0.398, 0.2565, 0.0179], ["Ti", 0.5028, 0.3669, 0.3961], ["Ti", 0.867, 0.8895, 0.1735], ["O", 0.405, 0.4928, 0.0145], ["Hf", 0.1624, 0.6676, 0.288], ["O", 0.1126, 0.468, 0.9711], ["O", 0.3542, 0.0695, 0.1219], ["Hf", 0.2987, 0.8667, 0.4701], ["O", 0.3035, 0.8557, 0.8116], ["O", 0.2658, 0.7281, 0.6006], ["Ti", 0.0375, 0.1074, 0.0753], ["O", 0.5476, 0.8886, 0.1938], ["O", 0.6716, 0.58, 0.0511], ["Ti", 0.62, 0.2536, 0.7061], ["O", 0.2477, 0.3388, 0.828], ["O", 0.3495, 0.6841, 0.2336], ["O", 0.2322, 0.0538, 0.4414], ["O", 0.408, 0.1413, 0.3206], ["O", 0.2913, 0.1862, 0.6255], ["Ti", 0.2931, 0.1273, 0.9885], ["O", 0.2201, 0.5536, 0.4256], ["O", 0.1593, 0.2367, 0.0181], ["Ti", 0.0137, 0.2051, 0.3366], ["O", 0.5006, 0.3528, 0.2366], ["O", 0.5104, 0.5201, 0.426], ["O", 0.6198, 0.5085, 0.8332], ["O", 0.7207, 0.2733, 0.8228], ["Ti", 0.2768, 0.0552, 0.273], ["O", 0.4526, 0.6502, 0.8327], ["O", 0.5042, 0.7284, 0.0264], ["O", 0.2086, 0.5021, 0.199], ["Ti", 0.0496, 0.5735, 0.8719], ["Ti", 0.4095, 0.7981, 0.1613], ["Ti", 0.5653, 0.6665, 0.4694], ["O", 0.0289, 0.8446, 0.7435], ["O", 0.2263, 0.9522, 0.6351], ["O", 0.7307, 0.1877, 0.5922], ["O", 0.1196, 0.1002, 0.2352], ["Ti", 0.2224, 0.4018, 0.3282], ["O", 0.7525, 0.8417, 0.044], ["Ti", 0.5427, 0.5178, 0.7025], ["O", 0.3345, 0.3418, 0.4215], ["O", 0.1307, 0.6136, 0.7215], ["O", 0.5572, 0.0981, 0.7424], ["O", 0.001, 0.6188, 0.3346], ["O", 0.9092, 0.6267, 0.9342], ["Ti", 0.1278, 0.0892, 0.5886], ["Hf", 0.39, 0.9899, 0.711], ["O", 0.7047, 0.6853, 0.3924], ["O", 0.7641, 0.0196, 0.1953], ["Ti", 0.2383, 0.5645, 0.5851], ["Ti", 0.3279, 0.3385, 0.6899], ["O", 0.934, 0.1902, 0.1822], ["O", 0.9045, 0.8901, 0.3215], ["Ti", 0.1493, 0.8428, 0.0275], ["Ti", 0.7882, 0.6804, 0.0454], ["O", 0.1731, 0.4065, 0.605], ["Ti", 0.6362, 0.984, 0.818], ["O", 0.9842, 0.9503, 0.0757], ["O", 0.9544, 0.1842, 0.9465], ["Ti", 0.439, 0.8013, 0.8939], ["Ti", 0.7623, 0.308, 0.5069], ["O", 0.1601, 0.7961, 0.4102], ["O", 0.3725, 0.4991, 0.6449], ["O", 0.3149, 0.8327, 0.0331], ["Ti", 0.5318, 0.5719, 0.9645], ["Ti", 0.1753, 0.78, 0.7411], ["O", 0.452, 0.7751, 0.4524], ["O", 0.717, 0.0668, 0.9468], ["Hf", 0.2664, 0.4005, 0.0572], ["O", 0.9955, 0.007, 0.5845], ["O", 0.6508, 0.3983, 0.614], ["Ti", 0.3907, 0.148, 0.4861], ["Hf", 0.076, 0.3008, 0.8719], ["O", 0.771, 0.9326, 0.7386], ["Hf", 0.7494, 0.1996, 0.2321], ["Ti", 0.4467, 0.2202, 0.1665], ["Ti", 0.9112, 0.89, 0.653], ["O", 0.5439, 0.9355, 0.9582], ["O", 0.8986, 0.3831, 0.5538], ["O", 0.1156, 0.7706, 0.1546], ["O", 0.3227, 0.9063, 0.2836], ["Ti", 0.0298, 0.3376, 0.62], ["O", 0.8555, 0.2047, 0.3834], ["O", 0.0668, 0.2065, 0.7161], ["Ti", 0.7849, 0.2077, 0.9455], ["O", 0.13, 0.7284, 0.9085], ["O", 0.8882, 0.7763, 0.5478], ["O", 0.5184, 0.8764, 0.7583], ["O", 0.4356, 0.0054, 0.5367], ["Hf", 0.8731, 0.7296, 0.3777], ["O", 0.0648, 0.2079, 0.4979], ["O", 0.669, 0.3092, 0.3689], ["O", 0.2815, 0.2985, 0.2037], ["O", 0.0698, 0.3488, 0.3316], ["O", 0.7534, 0.2833, 0.0837], ["O", 0.3323, 0.0981, 0.8405], ["O", 0.4997, 0.2517, 0.5252], ["Ti", 0.6294, 0.9699, 0.0951], ["O", 0.59, 0.6401, 0.6223], ["O", 0.4748, 0.3393, 0.7483], ["O", 0.1694, 0.0134, 0.0004], ["O", 0.8522, 0.7173, 0.1839], ["O", 0.5898, 0.1341, 0.1569], ["O", 0.0, 0.4248, 0.7821]]}, "run_times": ["r²SCAN and HSE06 on the channel in our DFT code, 2 runs (3 to 12 atoms): 24 to 45 s each on 16 vCPUs (AMD EPYC, Intel Xeon).", "melt and quench of the film with PET-MAD, 16 runs (132 atoms): 1,188 to 2,340 s each on 4 vCPUs (AMD EPYC, Intel Xeon).", "relaxation of the sheet on the film with PET-MAD and D3, 16 runs (168 atoms): 568 to 807 s each on 4 vCPUs (AMD EPYC).", "r²SCAN+rVV10 relaxation of the stack in our DFT code, 16 runs (168 atoms): 85 to 200 s each on 16 vCPUs (AMD EPYC, Intel Xeon).", "melt, quench and vibrations of the glass with PET-MAD, on its energy's gradient, 6 runs (105 atoms): 3,963 to 4,126 s each on 4 vCPUs (AMD EPYC).", "r²SCAN relaxation of the glass in our DFT code, 6 runs (105 atoms): 159 to 551 s each on 16 vCPUs (AMD EPYC, Intel Xeon).", "levels of the glass in our DFT code, once with HSE06 and twice with dielectric-dependent PBE0, 6 runs (105 atoms): 315 to 553 s each on 16 vCPUs (AMD EPYC, Intel Xeon)."]}